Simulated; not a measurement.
{"formula": "C16H28Cl6MnN4", "space_group": "P-1", "property": "electric field gradients and quadrupole couplings", "method": {"name": "r²SCAN+rVV10", "program": "dft", "known_error": "In our tests on 74 crystals, none a known magnet or with a U, 83 quadrupole couplings lay typically 10% from the measured ones, but small ones can be far off, and in four salts with nearly degenerate d orbitals Fe's Mössbauer splittings were mostly 1.6 to 3 times too large."}, "notes": ["The gradients are for atoms at rest. Vzz is the tensor's principal value of largest size. A coupling is the size of eQVzz/h, for the isotope's tabulated quadrupole moment Q (Stone, IAEA, INDC(NDS)-0833, 2021). A site's number counts its element's sites in the structure's order.", "The gradients are those of the magnetic state, whose order, uneven filling of the orbitals or slight distortion can give a site a gradient or an asymmetry that the structure's symmetry forbids. Where it makes a site's atoms differ, the largest is given. An NQR line leaves out the hyperfine field of that order, which would split it.", "Our tests had no ²H, and no ¹⁴N in a molecule. Where water or a CH₃, NH₃ or NH₄ group turns, a measured coupling is an average, and can be far smaller.", "The remaining notes are on the crystal's structure and ground state.", "Without a U, the gap in r²SCAN+rVV10 of a compound with moments on an open d shell can be several times too narrow.", "r²SCAN+rVV10 can choose the wrong magnetic order, or give one to a crystal that really has none."], "caution": "The crystal's structure or ground state is in some doubt; see the notes after the results.", "structure": {"cell": {"a": 7.429, "b": 8.263, "c": 10.434, "alpha": 101.92, "beta": 99.7, "gamma": 112.48}, "sites": [["N", "2i", 0.1769, 0.4127, 0.8314], ["N", "2i", 0.4203, 0.9712, 0.8162], ["H", "2i", 0.0891, 0.4134, 0.2546], ["H", "2i", 0.1071, 0.2799, 0.8357], ["H", "2i", 0.0922, 0.8795, 0.5305], ["H", "2i", 0.1196, 0.4929, 0.8841], ["H", "2i", 0.206, 0.321, 0.637], ["H", "2i", 0.2479, 0.5532, 0.6885], ["H", "2i", 0.2671, 0.9283, 0.805], ["H", "2i", 0.3286, 0.4688, 0.8815], ["H", "2i", 0.3612, 0.9364, 0.287], ["H", "2i", 0.3792, 0.2202, 0.4192], ["H", "2i", 0.4393, 0.5029, 0.3759], ["H", "2i", 0.433, 0.1219, 0.6782], ["H", "2i", 0.4672, 0.8759, 0.8417], ["H", "2i", 0.4944, 0.0879, 0.8981], ["Mn", "1a", 0, 0, 0], ["C", "2i", 0.0663, 0.6408, 0.3851], ["C", "2i", 0.1504, 0.4146, 0.6869], ["C", "2i", 0.1654, 0.5349, 0.3423], ["C", "2i", 0.1685, 0.7964, 0.4974], ["C", "2i", 0.3642, 0.5855, 0.4119], ["C", "2i", 0.3673, 0.8459, 0.5692], ["C", "2i", 0.4652, 0.7395, 0.5256], ["C", "2i", 0.4749, 0.0125, 0.6915], ["Cl", "2i", 0.0111, 0.0218, 0.244], ["Cl", "2i", 0.1419, 0.7644, 0.9953], ["Cl", "2i", 0.3696, 0.2659, 0.0726]], "relaxed_in": "r²SCAN+rVV10", "starting_structure": "a measured one from the Crystallography Open Database"}, "values": {"sites": {"N1": {"Vzz_1e21_V_per_m2": 2.22, "asymmetry": 0.23, "isotope": "14N", "quadrupole_coupling_size_MHz": 1.1, "highest_NQR_line_MHz": 0.886}, "N2": {"Vzz_1e21_V_per_m2": 1.96, "asymmetry": 0.12, "isotope": "14N", "quadrupole_coupling_size_MHz": 0.97, "highest_NQR_line_MHz": 0.757}, "H1": {"Vzz_1e21_V_per_m2": 2.73, "asymmetry": 0.07, "isotope": "2H", "quadrupole_coupling_size_MHz": 0.189, "highest_NQR_line_MHz": 0.145}, "H2": {"Vzz_1e21_V_per_m2": 2.75, "asymmetry": 0.03, "isotope": "2H", "quadrupole_coupling_size_MHz": 0.19, "highest_NQR_line_MHz": 0.144}, "H3": {"Vzz_1e21_V_per_m2": 2.79, "asymmetry": 0.09, "isotope": "2H", "quadrupole_coupling_size_MHz": 0.193, "highest_NQR_line_MHz": 0.149}, "H4": {"Vzz_1e21_V_per_m2": 2.8, "asymmetry": 0.05, "isotope": "2H", "quadrupole_coupling_size_MHz": 0.194, "highest_NQR_line_MHz": 0.148}, "H5": {"Vzz_1e21_V_per_m2": 2.71, "asymmetry": 0.07, "isotope": "2H", "quadrupole_coupling_size_MHz": 0.187, "highest_NQR_line_MHz": 0.144}, "H6": {"Vzz_1e21_V_per_m2": 2.7, "asymmetry": 0.05, "isotope": "2H", "quadrupole_coupling_size_MHz": 0.187, "highest_NQR_line_MHz": 0.142}, "H7": {"Vzz_1e21_V_per_m2": 2.82, "asymmetry": 0.03, "isotope": "2H", "quadrupole_coupling_size_MHz": 0.195, "highest_NQR_line_MHz": 0.148}, "H8": {"Vzz_1e21_V_per_m2": 2.96, "asymmetry": 0.04, "isotope": "2H", "quadrupole_coupling_size_MHz": 0.205, "highest_NQR_line_MHz": 0.155}, "H9": {"Vzz_1e21_V_per_m2": 2.64, "asymmetry": 0.05, "isotope": "2H", "quadrupole_coupling_size_MHz": 0.182, "highest_NQR_line_MHz": 0.139}, "H10": {"Vzz_1e21_V_per_m2": 2.72, "asymmetry": 0.06, "isotope": "2H", "quadrupole_coupling_size_MHz": 0.188, "highest_NQR_line_MHz": 0.144}, "H11": {"Vzz_1e21_V_per_m2": 2.87, "asymmetry": 0.05, "isotope": "2H", "quadrupole_coupling_size_MHz": 0.199, "highest_NQR_line_MHz": 0.151}, "H12": {"Vzz_1e21_V_per_m2": 2.74, "asymmetry": 0.06, "isotope": "2H", "quadrupole_coupling_size_MHz": 0.189, "highest_NQR_line_MHz": 0.145}, "H13": {"Vzz_1e21_V_per_m2": 2.64, "asymmetry": 0.03, "isotope": "2H", "quadrupole_coupling_size_MHz": 0.182, "highest_NQR_line_MHz": 0.138}, "H14": {"Vzz_1e21_V_per_m2": 2.97, "asymmetry": 0.07, "isotope": "2H", "quadrupole_coupling_size_MHz": 0.205, "highest_NQR_line_MHz": 0.158}, "Mn": {"Vzz_1e21_V_per_m2": 2.52, "asymmetry": 0.66, "isotope": "55Mn", "quadrupole_coupling_size_MHz": 20.1, "highest_NQR_line_MHz": 5.62}, "C1": {"Vzz_1e21_V_per_m2": 2.39, "asymmetry": 0.67}, "C2": {"Vzz_1e21_V_per_m2": 3.62, "asymmetry": 0.24}, "C3": {"Vzz_1e21_V_per_m2": 3.34, "asymmetry": 0.1}, "C4": {"Vzz_1e21_V_per_m2": 3.04, "asymmetry": 0.05}, "C5": {"Vzz_1e21_V_per_m2": 3.13, "asymmetry": 0.06}, "C6": {"Vzz_1e21_V_per_m2": 2.37, "asymmetry": 0.59}, "C7": {"Vzz_1e21_V_per_m2": 3.14, "asymmetry": 0.09}, "C8": {"Vzz_1e21_V_per_m2": 3.85, "asymmetry": 0.34}, "Cl1": {"Vzz_1e21_V_per_m2": 4.25, "asymmetry": 0.29, "Vzz_axis": "at 83° to the line to its nearest atom, an H", "isotope": "35Cl", "quadrupole_coupling_size_MHz": 8.4, "highest_NQR_line_MHz": 4.26}, "Cl2": {"Vzz_1e21_V_per_m2": 5.92, "asymmetry": 0.09, "Vzz_axis": "at 29° to the line to its nearest atom, an H", "isotope": "35Cl", "quadrupole_coupling_size_MHz": 11.7, "highest_NQR_line_MHz": 5.85}, "Cl3": {"Vzz_1e21_V_per_m2": 4.61, "asymmetry": 0.59, "Vzz_axis": "towards a neighbouring H", "isotope": "35Cl", "quadrupole_coupling_size_MHz": 9.11, "highest_NQR_line_MHz": 4.81}}}, "ground_state": {"method": "r²SCAN+rVV10", "program": "dft", "energy_above_hull_meV_per_atom": 107, "magnetic_order": "ferromagnetic", "kind_of_order_is_decided_in_this_method": false}, "notes_on_the_results": {"notes": ["By Löwdin's projections, Cl1's p orbital along the axis of Vzz holds 1.86 electrons, and the two across it 1.91 each on average; Cl2's p orbital along the axis of Vzz holds 1.84 electrons, and the two across it 1.93 each on average; Cl3's p orbital along the axis of Vzz holds 1.86 electrons, and the two across it 1.92 each on average. These counts move charge from anions to cations, so they compare only between sites with like neighbours, and to about 0.03 electron. In our tests an imbalance of under 0.2 electron followed the gradient poorly.", "The remaining notes are on the crystal's structure and ground state.", "The magnetic order is undecided, since the lowest states are too close to rank with confidence. The spins lie 7.4 Å or more apart and hardly couple, so they would be paramagnetic at all but the lowest temperatures."]}, "run_times": {"this_property": ["r²SCAN+rVV10 single point with electric field gradients (55 atoms, 96 k-points, spin-polarised): 2.2 min on 16 vCPUs (Intel Xeon).", "r²SCAN+rVV10 single point (55 atoms, 96 k-points, spin-polarised): 1.9 min on 16 vCPUs (AMD EPYC).", "Together these used 66 vCPU-minutes."]}}